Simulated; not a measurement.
{"formula": "HoPO4", "space_group": "I4_1/amd", "property": "electric field gradients and quadrupole couplings", "method": {"name": "r²SCAN", "program": "our DFT code", "known_error": "In our tests on 74 crystals, 83 quadrupole couplings of various elements lay typically 10% from the measured ones, and within 25% four times in five, though small ones can be far off."}, "notes": ["The gradients are for atoms at rest. Vzz is the tensor's principal value of largest size. A coupling is the size of eQVzz/h, for the isotope's tabulated quadrupole moment Q (Stone, IAEA, INDC(NDS)-0833, 2021).", "Any hyperfine field from the 4f moments of Ho is left out.", "The remaining notes are on the crystal's structure and ground state.", "Ho is calculated as trivalent, with its 4f electrons held in the core, so their moment and levels are left out. Its PAW file is pslibrary's, regenerated with an added f projector that was set by agreement with VASP.", "The gap in r²SCAN is usually too narrow, but the 4f levels that are left out, above all Pr's and Tb's, can really lie inside a wide gap, and make the real one narrower still."], "caution": "The crystal's structure or ground state is in some doubt; see the notes after the results.", "structure": {"origin_choice": 2, "cell": {"a": 6.862, "c": 5.993}, "sites": [["Ho", "4a", 0, 0.75, 0.125], ["P", "4b", 0, 0.25, 0.375], ["O", "16h", 0, 0.0746, 0.2146]], "relaxed_in": "r²SCAN", "starting_structure": "a measured one from the Crystallography Open Database"}, "values": {"sites": {"Ho": {"Vzz_1e21_V_per_m2": null}, "P": {"Vzz_1e21_V_per_m2": -0.89, "asymmetry": 0.0}, "O": {"Vzz_1e21_V_per_m2": 9.01, "asymmetry": 0.14, "Vzz_axis": "towards a neighbouring P", "isotope": "17O", "quadrupole_coupling_size_MHz": 5.58, "highest_NQR_line_MHz": 1.67}}}, "ground_state": {"method": "r²SCAN", "program": "our DFT code", "energy_above_hull_meV_per_atom": 0, "magnetic_order_without_4f_moments": "none"}, "notes_on_the_results": {"notes": ["In 10²¹ V/m², Vzz comes out as −5.14 (asymmetry 0.00) at Ho. That isn't given as a value, since the 4f electrons are frozen as a round shell, which leaves out their own gradient.", "Among the atoms of O, Vzz lies along 4 different directions.", "By Löwdin's projections, O's p orbital along the axis of Vzz holds 1.55 electrons, and the two across it 1.77 each on average. These counts move charge from anions to cations, so they compare only between sites with like neighbours, and to about 0.03 electron. In our tests such counts followed large changes of a gradient, but not always those of about 10%.", "The remaining notes are on the crystal's structure and ground state.", "Learned potentials relaxed some other structures of this formula and put them higher, and DFT didn't calculate them, so one may still be lower."]}, "run_times": {"this_property": ["Our DFT code, r²SCAN single point with electric field gradients (12 atoms, 256 k-points): 7 s on 4 vCPUs (AMD EPYC).", "Our DFT code, r²SCAN single point (12 atoms, 256 k-points): 9 s on 4 vCPUs (AMD EPYC).", "Together these used 64 vCPU-seconds."]}}